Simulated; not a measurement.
{"fragment": "Ni(iPr-dad)2", "formula": "NiC16H32N4", "covered_by": "CH3CH(CH2)CH3*, 3 in the cell, or 1.8 a nm²", "abbreviations": {"CH3CH(CH2)CH3": "isobutyl, C4H9", "iPr-dad": "1,4-diisopropyl-1,4-diazabutadiene, C8H16N2"}, "face": "NiAl(110)", "about": "Part of a network of reactions for the thermal atomic layer deposition of NiAl on itself. The slab was cut from the crystal at rev-vdW-DF2's lattice (a = 2.881 Å), and is 6.2 Å thick, with its lowest 50% of atoms held and Al and Ni outermost. In rev-vdW-DF2 it had the lowest surface energy of 8 endings of 5 low-index faces that aren't polar, each in its smallest cell, at chemical potentials midway between those of the film's equilibria with its two neighbouring solids. In rev-vdW-DF2's tests of this slab with Cl, CO and an adatom, a finer k-mesh than the energies' moved an energy of adsorption by up to 0.02 eV (1.2%), a wider cell (where the site was the same) by 0.01 eV (1.1%), and more held layers by 0.04 eV (2.9%), where the percentages are of those energies' mean size.", "method": "Plane-wave PAW DFT in our DFT code. rev-vdW-DF2 made the structures and vibrations, from starts that learned potentials proposed, and r²SCAN+rVV10, optB88-vdW and RPBE are single points on those structures. optB88-vdW is close kin to rev-vdW-DF2, so their agreement shows little. RPBE has no dispersion, so it binds large fragments too weakly, to the slab and to each other. A star marks what is adsorbed. Energies are electronic, with no zero-point energy unless they say so. PET-MAD ran with D3 dispersion. The slab is Al56Ni56, with its lowest 56 atoms held, in a cell of 1.64 nm² by 30 Å, with a dipole correction. Its k-mesh is 2×2 shifted for structures and 3×3 for energies, which are extrapolated from a Gaussian smearing of 0.2 eV. Each energy had a search for lower electronic states. rev-vdW-DF2's also tested for a magnet, and the other methods have spin only where it found one. In a bond or a structure the slab's atoms are marked (s) and the layer's (l), and z is from the slab's highest atom under the layer alone. Atoms count as bonded within 1.22 times the sum of their covalent radii plus 0.1 Å, and hollows of different stacking aren't told apart. Wavenumbers are with the slab held still, so by the reduced mass the stretch of a bond to one of its atoms is too low, by up to about half where that atom is much the lighter. The layer is held still too, so the stretch of a heavy atom's bond to one of its light atoms can be several times too low. The layer's copies are spectators, and whatever the equation names is added to them. Every structure has that same count, which stay whole on the slab but are arranged anew, and its energy is taken against the layer alone, as its own search arranged it, which needn't be the lowest way. What is added can squeeze the spectators into the rest of a small cell, which can cost more than on a wide face at this coverage. Only a metal atom that is added, bare or in a complex, may bond to spectators, and not if one of its ligands is their like. Any other bond to one counts as another species, and so as another step. Whether such a layer would form, or last at a process's temperature, isn't tested here.", "the_layer_alone_in_rev-vdW-DF2": {"copies_by_their_bonds": {"C to 1 Al": 2, "C to 1 Al and 1 Ni": 1}}, "known_errors": ["Against 9 binding energies of H, O and small molecules on Ru, Rh and Ir, derived from measurements, the mean absolute error was 0.33 eV (29% of the mean size) in rev-vdW-DF2, 0.49 (43%) in r²SCAN+rVV10, 0.33 (29%) in optB88-vdW and 0.29 (25%) in RPBE. In rev-vdW-DF2, all of them were too strong. RPBE's error is mostly that of NH₃ and two alkanes, which it binds too weakly or not at all. In rev-vdW-DF2, 7 differences between them of over 0.2 eV (0.61 on average) were 25% off, and 100% had the right sign. So rev-vdW-DF2 missed our pass mark (0.2 eV and 25%, with differences under 50% off and 85% right in sign). Trends between faces are barely tested. No measured case had a halogen, a precursor or a large ligand, or was on Mo or a compound.", "In all 26 whole reactions that were checked against tabulated enthalpies (of metal halides, carbonyls and RuO₄), all four methods put the way from the gaseous precursor to the film too far uphill, by a mean 1.6 to 1.9 eV a molecule (47% to 57% of the mean size). Their spread doesn't show this error, and how it's shared among the steps is unknown.", "That check is of clean faces. Among spectators only two values were checked, water's binding among O on Ru and CO's barrier to burning among O on Rh (with 0.44 of a layer, against the measured 0.5), and the mean absolute error was 0.18 eV (20% of the mean size) in rev-vdW-DF2, 0.33 (37%) in r²SCAN+rVV10, 0.18 (21%) in optB88-vdW and 0.27 (30%) in RPBE. These are too few for a pass.", "A lower arrangement may exist. A fragment that is no step's reactant has seldom had such a start.", "Of 161 random states and tops on covered faces, a search twice as long from another seed found one lower by over 0.1 eV for 29 (18%), by 1.12 eV at most, and only a higher one for 25. It found one for 1 of the 2 that had none.", "In 14 random cases with no spin in the narrower cells, VASP's r²SCAN+rVV10 gave the saddles' heights over their two ends within 0.008 eV of this program's on average (1.0% of their mean size), and 0.04 eV at worst."], "search": "The learned potential PET-MAD relaxed 56 starts, and then 32 changes to the lowest. The starts brought the free molecule down onto the layer or into a hole in it, or took its poses from the clean face, so a lower form may lie behind a barrier. Another learned potential relaxed the lowest again. DFT relaxed 5 of the proposed structures.", "reaction": "Ni(iPr-dad)2(g) → Ni(iPr-dad)2*", "its_energy_eV": {"covered": {"rev-vdW-DF2": -1.19, "r²SCAN+rVV10": -1.27, "optB88-vdW": -1.59, "RPBE": 1.04, "range": "2.63 eV, 207% of their mean size (0.40 eV without RPBE)", "signs": "differ, but only by RPBE's"}, "clean": {"rev-vdW-DF2": -1.76, "r²SCAN+rVV10": -2.03, "optB88-vdW": -1.95, "RPBE": 0.83}}, "rise_from_the_clean_face_eV": {"rev-vdW-DF2": 0.58, "r²SCAN+rVV10": 0.76, "optB88-vdW": 0.36, "RPBE": 0.22, "range": "0.54 eV, 113% of their mean size (0.40 eV without RPBE)", "signs": "agree"}, "in_rev-vdW-DF2": {"bonded": "no bond to the slab", "bonded_on_the_clean_face": "Ni to 2 Al and 1 Ni; N to 1 Al (×2); C to 1 Ni", "bonds_to_the_slab_Å": "none, and the nearest contact is 2.47 Å", "own_bonds_Å": {"C2–C6": 1.53, "C6–C8": 1.53, "Ni1–N12": 1.86, "C6–N12": 1.47, "N12–C13": 1.33, "C13–C15": 1.41, "Ni1–N17": 1.89, "C15–N17": 1.33, "N17–C18": 1.47, "C18–C20": 1.53, "C18–C24": 1.53, "C28–C32": 1.53, "C32–C34": 1.53, "Ni1–N38": 1.89, "C32–N38": 1.47, "N38–C39": 1.32, "C39–C41": 1.41, "Ni1–N43": 1.88, "C41–N43": 1.33, "N43–C44": 1.47, "C44–C46": 1.53, "C44–C50": 1.52}, "bader_charge_e": 0.11, "bader_charges_e": {"Ni1": 0.88, "C2": 0.02, "C6": 0.35, "C8": 0.01, "N12": -1.05, "C13": 0.47, "C15": 0.48, "N17": -1.06, "C18": 0.36, "C20": 0.02, "C24": 0.02, "C28": 0.02, "C32": 0.35, "C34": 0.01, "N38": -1.07, "C39": 0.47, "C41": 0.46, "N43": -1.07, "C44": 0.33, "C46": 0.02, "C50": 0.02}, "work_function_eV": {"the_layer_alone": 4.25, "with_it": 3.59}, "wavenumbers_cm-1": "24 33 37 42 46 54 58 73 75 78 95 99 109 116 117 137 144 161 172 194 202 214 228 243 248 252 256 272 285 289 295 297 309 313 326 354 383 386 403 407 422 459 477 482 500 516 529 552 573 589 614 681 685 741 745 822 824 828 830 853 861 898 900 903 906 920 920 925 927 936 945 995 1014 1063 1066 1090 1100 1104 1117 1119 1120 1125 1128 1152 1155 1158 1163 1226 1232 1264 1276 1287 1290 1292 1310 1315 1318 1337 1338 1342 1343 1348 1357 1360 1361 1362 1376 1419 1421 1423 1427 1428 1428 1430 1433 1435 1439 1443 1444 1445 1448 1449 1454 1458 1465 1481 1487 2716 2893 2920 2922 2925 2932 2934 2935 2935 2938 2941 2943 2991 2998 3000 3003 3004 3004 3005 3007 3009 3011 3014 3015 3018 3021 3031 3034 3039 3065 3082 3097", "to_the_nearest_spectators_Å": ["H37–H(l) 2.12", "H40–H(l) 2.21", "H9–H(l) 2.55"], "structure_Å": "Ni1 0.00 0.00 4.68; C2 -3.00 2.66 4.68; H3 -3.71 3.00 3.91; H4 -2.93 3.44 5.46; H5 -3.41 1.75 5.15; C6 -1.64 2.39 4.04; H7 -1.78 1.71 3.18; C8 -0.99 3.67 3.51; H9 -0.84 4.41 4.32; H10 -1.63 4.14 2.75; H11 -0.02 3.45 3.05; N12 -0.72 1.70 4.96; C13 -0.35 2.28 6.10; H14 -0.71 3.27 6.40; C15 0.53 1.51 6.88; H16 0.92 1.85 7.84; N17 0.83 0.32 6.35; C18 1.67 -0.65 7.06; H19 2.54 -0.84 6.41; C20 2.19 -0.19 8.42; H21 2.79 0.73 8.34; H22 2.84 -0.98 8.84; H23 1.37 -0.02 9.13; C24 0.90 -1.97 7.18; H25 1.54 -2.75 7.61; H26 0.02 -1.84 7.83; H27 0.55 -2.31 6.19; C28 -2.93 -0.95 5.88; H29 -2.61 -1.91 6.32; H30 -2.29 -0.15 6.29; H31 -3.97 -0.76 6.16; C32 -2.80 -1.02 4.35; H33 -3.17 -0.06 3.92; C34 -3.66 -2.14 3.79; H35 -3.69 -2.14 2.69; H36 -3.31 -3.13 4.14; H37 -4.69 -2.01 4.14; N38 -1.38 -1.10 3.99; C39 -0.94 -2.02 3.15; H40 -1.59 -2.77 2.68; C41 0.46 -2.00 2.93; H42 0.97 -2.73 2.29; N43 1.11 -1.03 3.57; C44 2.56 -0.92 3.31; H45 2.66 -0.94 2.19; C46 3.34 -2.11 3.86; H47 4.40 -2.05 3.54; H48 2.94 -3.06 3.48; H49 3.31 -2.14 4.96; C50 3.09 0.43 3.76; H51 3.09 0.54 4.86; H52 4.12 0.57 3.40; H53 2.48 1.25 3.35; H(l) -6.60 -1.09 4.24; H(l) -0.61 -4.67 2.13; H(l) 1.49 5.43 4.11"}, "notes": ["Ni(iPr-dad)2* is bound differently on the clean face (Ni to 2 Al and 1 Ni; N to 1 Al (×2); C to 1 Ni), so the two faces' values are of unlike states."], "run_times": ["a search for a fragment's layers with the learned potential PET-MAD (255 atoms): 14,221 s on 16 vCPUs (Intel Xeon).", "anneals by molecular dynamics, and relaxations with a learned potential, and not DFT (151 atoms): 78 s on one shared H100.", "relaxations with a learned potential, and not DFT, 2 runs (151 to 204 atoms): 2 to 5 s each on one shared H100.", "rev-vdW-DF2 relaxation of a slab in our DFT code, 9 runs (151 to 204 atoms): 219 to 975 s each on 16 vCPUs (AMD EPYC, Intel Xeon).", "rev-vdW-DF2 single point on a slab in our DFT code, with a search for lower electronic states, 2 runs (151 atoms): 62 to 860 s each on 16 vCPUs (AMD EPYC, Intel Xeon).", "a search for a fragment's poses with the learned potential PET-MAD (165 atoms): 1,870 s on 16 vCPUs (AMD EPYC).", "a search for a fragment's poses among spectators with the learned potential PET-MAD (204 atoms): 1,563 s on 16 vCPUs (Intel Xeon).", "a run of our DFT code that needed more memory (151 atoms): 675 s on 16 vCPUs (AMD EPYC).", "rev-vdW-DF2 single point on a slab in our DFT code, with a search for lower electronic states, 2 runs (151 to 204 atoms): 269 to 385 s each on 32 vCPUs (AMD EPYC).", "r²SCAN+rVV10 single point on a slab in our DFT code, with a search for lower electronic states (151 atoms): 553 s on 16 vCPUs (Intel Xeon).", "optB88-vdW single point on a slab in our DFT code, with a search for lower electronic states (151 atoms): 96 s on 16 vCPUs (AMD EPYC).", "RPBE single point on a slab in our DFT code, with a search for lower electronic states (151 atoms): 160 s on 16 vCPUs (AMD EPYC).", "rev-vdW-DF2 force constants of an adsorbate by finite differences in our DFT code, 9 runs (204 atoms): 1,365 to 4,734 s each on 16 vCPUs (AMD EPYC, Intel Xeon).", "r²SCAN+rVV10 single point on a slab in our DFT code, with a search for lower electronic states (204 atoms): 215 s on 32 vCPUs (AMD EPYC).", "optB88-vdW single point on a slab in our DFT code, with a search for lower electronic states (204 atoms): 81 s on 32 vCPUs (AMD EPYC).", "RPBE single point on a slab in our DFT code, with a search for lower electronic states (204 atoms): 90 s on 32 vCPUs (AMD EPYC)."]}